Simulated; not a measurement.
{"formula": "YAuS2", "space_group": "P6_3/mmc", "property": "lattice thermal conductivity", "of": {"temperature_K": 300}, "method": {"name": "harmonic phonons by finite displacements in r²SCAN+rVV10", "program": "Our DFT code for the forces and phonopy 4.13 for the interpolation, with our own scripts for the force constants and sums", "known_error": "In our tests of r²SCAN, 11 of 136 crystals with a measured structure had an imaginary mode, and in 7 crystals whose lowest mode was at 20i to 73i cm⁻¹, VASP's lay within 9 cm⁻¹ of it."}, "notes": ["The values leave out spin–orbit coupling.", "The remaining notes are on the crystal's structure and ground state.", "The gap in r²SCAN+rVV10 is typically 20 to 30% too narrow, by our tests.", "With spin–orbit coupling a gap in r²SCAN+rVV10 is usually too narrow, so it needn't be nearer the real one than the gap without."], "caution": "Some of these results are doubtful; see the notes after them.", "values": {"conductivity_W_per_m_K": null}, "structure": {"cell": {"a": 4.061, "c": 14.715}, "sites": [["Y", "2a", 0, 0, 0], ["Au", "2c", "1/3", "2/3", 0.25], ["S", "4f", "1/3", "2/3", 0.0951]], "relaxed_in": "r²SCAN+rVV10", "starting_structure": "a calculated one, made by putting other elements into a structure from the Materials Project or the Crystallography Open Database and relaxing it with the learned potential PET-OMat"}, "ground_state": {"method": "r²SCAN+rVV10", "program": "our DFT code", "energy_above_hull_meV_per_atom": 79, "magnetic_order": "none"}, "notes_on_the_results": {"notes": ["No conductivity was calculated, since the Boltzmann equation needs every phonon to be real.", "There are imaginary modes at 2 of the 4 wavevectors that were calculated. The lowest calculated mode is 12i cm⁻¹ at Γ. It has 58% of its kinetic energy on Y and 42% on S, and moves the atoms mostly perpendicular to c. So the crystal would probably distort at 0 K, unless zero-point motion prevents it. Heat can make such a structure stable, which harmonic phonons can't show.", "The remaining notes are on the crystal's structure and ground state.", "Another structure of this formula, one built by analogy with a form of YCuS₂, in space group Pnma, lies 38 meV per atom below the crystal."]}, "run_times": {"this_property": ["Our DFT code, r²SCAN+rVV10 single point (8 atoms, 256 k-points): 14 s on 4 vCPUs (AMD EPYC).", "Our DFT code, r²SCAN+rVV10 single point, 17 runs: from 11 s (8 atoms, 256 k-points) to 27 s (16 atoms, 128 k-points) on 16 vCPUs (AMD EPYC), summing to 5.6 min.", "Our DFT code, r²SCAN DFPT permittivity and Born charges with their ground state (8 atoms, 98 k-points, further k-points of its own for the field's response): 45 s on 4 vCPUs (AMD EPYC).", "phonopy, phonon spectrum and thermal properties from given force constants (8 atoms): 2 s on 4 vCPUs (AMD EPYC).", "phonopy, phonon density of states from given force constants (8 atoms): 2 s on 4 vCPUs (AMD EPYC).", "Together these used 93 vCPU-minutes."]}}